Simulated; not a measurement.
{"material": "amorphous SiO₂/largely crystalline HfO₂ with an oxide layer of 50% B and 50% Ce", "family": "dipole layers between amorphous silica and largely crystalline hafnia", "design": {"dopant": "B", "codopant": "Ce", "share": 50}, "added_cations_1e14_per_cm2": {"B": 3.63, "Ce": 3.63}, "method": "Learned potentials made this structure. NEP89 quenched the two films, and PET-MAD relaxed them, and then, with every mass set to 25 u, melted the middle of the stack at 5000 K, held it at 3200 K for 4.5 ps, cooled it to 1400 K in 9 ps and then to 100 K, and relaxed it. r²SCAN at 500 eV (PAW, Γ point, dipole correction) then relaxed it for up to 12 steps, towards 0.12 eV/Å. Atoms tagged 0 stayed where the potentials put them, and those tagged 2 moved as one body. The undoped stacks' and crystalline oxides' values were calculated beforehand in the DFT code, with the same PAW files. A threshold shift is the vacuum step of a blank, which is the same stack with a layer of HfO₂, less this stack's.", "check_against_measurements": "This method missed its check: for six elements, differences between mean shifts were 0.32 V off, where 0.25 was allowed and predicting no change gives 0.44. That supports a large change's direction, and not its size. The other quantities are unchecked. No measured shift was compared for B. No measured shift was compared for Ce.", "limits": "There is no silicon channel, gate metal or fixed charge, and the layer was put at the interface by hand. The potentials have no explicit long-range electrostatics. PET-MAD's energies favour large dipoles more than r²SCAN's do, so it probably exaggerates differences between layers. The slab's free faces can set its gap. The melt's height is fixed by an assumed volume for each oxide, which the added thickness mostly repeats.", "note": "This is one small glass. Its step scatters from glass to glass by 0.6 to 1.2 V, depending on the layer, so only the mean of many is a prediction. A state's shares are as the DFT code divides it among the atoms, and another division would give other shares.", "zero_of_the_shifts": "The blank only adds HfO₂ to HfO₂, which should shift nothing, yet its vacuum step lies 0.26 ± 0.05 V from that of the stack with no layer, for an unknown cause. So the zero of these shifts is unsure by about that much, and those from the blank were mostly more negative than the measured ones.", "threshold_shift_of_all_cells_V": {"mean": -0.518, "standard_error": 0.064, "cells": 124, "mean_from_the_stack_with_no_layer": -0.257}, "r2SCAN": {"vacuum_step_hafnia_less_silica_eV": -0.692, "slab_gap_eV": 0.408, "highest_filled_state_shares": {"Si": 0.07, "O": 0.93, "Hf": 0.0, "Ce": 0.01, "B": 0.0}, "lowest_empty_state_shares": {"Si": 0.0, "O": 0.03, "Hf": 0.0, "Ce": 0.97, "B": 0.0}, "threshold_shift_V": -0.781, "largest_force_left_eV_per_angstrom": 0.049, "dopants": {"B": {"effective_coordination_number": 2.99, "oxygen_bond_angstrom": 1.369, "share_of_its_oxygens_on_Si": 0.27, "share_of_its_oxygens_on_Hf": 0.55}, "Ce": {"effective_coordination_number": 4.02, "oxygen_bond_angstrom": 2.161, "share_of_its_oxygens_on_Si": 0.31, "share_of_its_oxygens_on_Hf": 0.62}}, "Si_O_Si_bridges": 43, "oxygens_on_one_Si": 10, "O_O_bonds": 0}, "structure_from_the_learned_potentials": {"cell_angstrom": [10.5, 10.5, 29.0], "elements": "Si Si O O O O O Si O O Si O O O Si O O O Si O O Si Si O O O O Si O O O O Si O Si O Si O Si O O O O O Si O Si Si Si O O Si Si O O O O O O Si O O O O O Si O Si Si O Si O O O O Hf O Hf Hf Hf O O O O O O Hf Hf Hf O O O Hf Hf Hf O O O O O Hf O O O O Hf Hf O O Hf O Hf O O O Hf Hf O O O Hf Hf O O Hf O Hf Hf O Hf O Hf O O O O O O O O O O O O O Ce B O B Ce O O B O O B O Ce O O O O Ce O O O", "tags": "0001110101000000110010010001101100011110110111111000000001011011000101102221221221121121121221121121222211112222121212121211112221221111111122221111111111111111111111", "positions_angstrom": [[7.484, 8.54, 6.155], [7.099, 0.85, 6.144], [1.597, 6.34, 5.813], [3.869, 1.035, 11.744], [6.386, 7.116, 11.002], [8.432, 10.185, 11.436], [4.735, 9.194, 8.822], [3.364, 2.427, 15.158], [6.748, 2.186, 5.278], [0.234, 0.788, 10.941], [2.865, 2.581, 6.28], [6.34, 3.605, 7.388], [8.898, 7.745, 6.202], [1.711, 3.65, 5.844], [1.023, 4.974, 6.455], [5.766, 0.5, 7.044], [3.105, 6.202, 11.896], [8.183, 5.279, 11.593], [5.43, 6.338, 5.919], [4.28, 2.982, 5.64], [5.371, 4.866, 11.864], [6.027, 9.98, 8.294], [9.657, 0.68, 7.974], [9.914, 3.43, 11.061], [5.428, 6.012, 7.534], [2.886, 7.628, 7.77], [1.308, 4.886, 8.057], [3.781, 4.811, 11.4], [7.116, 10.348, 17.514], [9.919, 5.189, 6.263], [6.592, 0.242, 9.625], [10.343, 5.251, 13.022], [6.574, 5.019, 8.171], [10.076, 2.051, 8.768], [5.82, 3.424, 5.847], [1.652, 2.908, 9.974], [6.853, 0.131, 11.248], [2.36, 1.864, 14.013], [9.447, 5.016, 14.433], [6.456, 7.503, 5.489], [6.774, 1.471, 12.13], [0.247, 6.033, 10.62], [7.07, 8.876, 7.704], [10.413, 4.728, 15.718], [6.649, 5.519, 11.107], [6.546, 4.75, 9.708], [9.778, 4.98, 11.502], [3.471, 2.118, 12.753], [9.761, 10.006, 10.605], [3.097, 2.569, 7.88], [2.08, 8.963, 5.684], [1.762, 10.338, 6.514], [2.645, 7.499, 6.165], [8.332, 1.097, 7.164], [2.472, 10.2, 7.958], [7.482, 9.965, 5.344], [10.321, 6.966, 8.214], [1.983, 8.236, 9.814], [4.007, 6.961, 5.476], [0.484, 7.414, 9.677], [3.57, 6.399, 16.2], [2.395, 1.121, 5.76], [9.476, 9.977, 9.01], [3.509, 4.615, 9.763], [0.201, 0.15, 6.844], [9.241, 6.435, 7.092], [7.943, 5.784, 7.784], [0.216, 2.276, 10.242], [3.154, 8.936, 8.692], [10.294, 8.461, 10.812], [2.413, 3.787, 8.864], [5.884, 4.93, 5.191], [5.543, 4.197, 21.792], [5.545, 7.698, 21.786], [8.071, 0.704, 21.986], [8.01, 7.526, 18.998], [8.068, 7.702, 21.983], [4.286, 0.697, 23.37], [7.056, 0.622, 19.399], [9.536, 4.2, 23.381], [2.816, 7.694, 21.976], [1.461, 7.173, 17.6], [3.826, 9.138, 19.641], [0.296, 0.71, 21.788], [9.175, 3.733, 18.596], [1.38, 6.724, 14.862], [4.288, 4.195, 23.375], [5.537, 4.271, 19.661], [2.308, 8.357, 15.844], [5.576, 2.449, 23.749], [9.03, 0.937, 18.992], [0.292, 4.198, 21.798], [9.537, 7.7, 23.37], [1.734, 5.45, 16.459], [0.159, 4.449, 19.71], [3.137, 2.443, 23.804], [0.687, 1.53, 17.634], [1.229, 2.527, 20.068], [0.328, 9.452, 23.732], [7.58, 7.729, 12.928], [1.705, 9.448, 22.265], [0.294, 7.696, 21.788], [2.82, 0.7, 21.979], [3.138, 9.445, 23.79], [1.496, 5.931, 20.218], [0.479, 0.676, 19.543], [5.521, 6.431, 16.42], [5.976, 7.523, 18.094], [8.387, 5.955, 23.803], [9.54, 0.701, 23.373], [5.547, 0.708, 21.79], [1.701, 2.448, 22.278], [9.583, 6.286, 19.443], [5.576, 9.448, 23.737], [6.73, 2.518, 20.116], [6.953, 5.95, 22.275], [2.554, 2.521, 18.031], [8.068, 4.201, 21.995], [6.176, 0.392, 14.921], [3.138, 5.95, 23.801], [4.986, 7.53, 19.825], [6.955, 9.452, 22.273], [2.753, 3.64, 16.061], [6.991, 9.2, 20.111], [5.287, 0.048, 16.633], [6.011, 4.633, 15.507], [4.285, 7.695, 23.365], [1.7, 5.945, 22.277], [8.389, 9.451, 23.801], [0.695, 7.63, 19.46], [0.327, 5.952, 23.749], [6.952, 2.451, 22.28], [1.287, 9.428, 20.187], [1.366, 4.263, 18.088], [6.384, 7.347, 14.918], [3.083, 3.619, 12.211], [6.803, 6.123, 20.154], [8.922, 1.077, 15.598], [8.316, 7.722, 17.058], [2.68, 0.629, 18.92], [8.389, 2.45, 23.809], [5.576, 5.949, 23.742], [0.328, 2.447, 23.752], [2.817, 4.196, 21.992], [2.446, 8.781, 13.849], [1.606, 7.334, 12.777], [6.672, 8.078, 11.952], [0.691, 9.421, 16.19], [7.48, 7.128, 14.158], [9.187, 9.613, 16.714], [6.942, 2.732, 16.63], [4.07, 3.177, 19.005], [6.398, 3.977, 16.633], [3.76, 1.482, 16.436], [8.541, 6.35, 14.583], [3.817, 10.404, 19.166], [4.198, 5.81, 19.686], [9.382, 2.671, 16.879], [4.599, 2.614, 14.072], [4.094, 9.052, 16.418], [6.222, 4.78, 17.767], [6.11, 9.303, 11.83], [6.984, 2.112, 14.188], [9.613, 8.859, 18.928], [8.579, 3.659, 14.34], [5.021, 0.464, 18.718]]}, "structure_after_r2SCAN": {"cell_angstrom": [10.5, 10.5, 29.0], "elements": "Si Si O O O O O Si O O Si O O O Si O O O Si O O Si Si O O O O Si O O O O Si O Si O Si O Si O O O O O Si O Si Si Si O O Si Si O O O O O O Si O O O O O Si O Si Si O Si O O O O Hf O Hf Hf Hf O O O O O O Hf Hf Hf O O O Hf Hf Hf O O O O O Hf O O O O Hf Hf O O Hf O Hf O O O Hf Hf O O O Hf Hf O O Hf O Hf Hf O Hf O Hf O O O O O O O O O O O O O Ce B O B Ce O O B O O B O Ce O O O O Ce O O O", "tags": "0001110101000000110010010001101100011110110111111000000001011011000101102221221221121121121221121121222211112222121212121211112221221111111122221111111111111111111111", "positions_angstrom": [[7.484, 8.54, 6.155], [7.099, 0.85, 6.144], [1.597, 6.34, 5.813], [3.774, 0.877, 11.6], [6.286, 7.08, 11.042], [8.383, 10.172, 11.438], [4.735, 9.194, 8.822], [3.203, 2.226, 15.024], [6.748, 2.186, 5.278], [0.178, 0.804, 10.953], [2.865, 2.581, 6.28], [6.34, 3.605, 7.388], [8.898, 7.745, 6.202], [1.711, 3.65, 5.844], [1.023, 4.974, 6.455], [5.766, 0.5, 7.044], [3.064, 6.086, 11.899], [8.159, 5.317, 11.558], [5.43, 6.338, 5.919], [4.28, 2.982, 5.64], [5.356, 4.786, 11.866], [6.027, 9.98, 8.294], [9.657, 0.68, 7.974], [9.867, 3.448, 11.008], [5.428, 6.012, 7.534], [2.886, 7.628, 7.77], [1.308, 4.886, 8.057], [3.769, 4.716, 11.389], [7.022, 10.2, 17.41], [9.919, 5.189, 6.263], [6.605, 0.257, 9.595], [10.3, 5.203, 12.985], [6.574, 5.019, 8.171], [10.076, 2.051, 8.768], [5.82, 3.424, 5.847], [1.63, 2.907, 9.967], [6.806, 0.128, 11.219], [2.228, 1.691, 13.837], [9.349, 4.941, 14.345], [6.456, 7.503, 5.489], [6.684, 1.477, 12.068], [0.227, 6.046, 10.613], [7.07, 8.876, 7.704], [10.284, 4.681, 15.647], [6.605, 5.494, 11.113], [6.527, 4.749, 9.703], [9.745, 4.989, 11.463], [3.4, 1.948, 12.63], [9.719, 10.012, 10.609], [3.097, 2.569, 7.88], [2.08, 8.963, 5.684], [1.762, 10.338, 6.514], [2.645, 7.499, 6.165], [8.332, 1.097, 7.164], [2.472, 10.2, 7.958], [7.482, 9.965, 5.344], [10.321, 6.966, 8.214], [1.968, 8.232, 9.805], [4.007, 6.961, 5.476], [0.471, 7.425, 9.675], [3.474, 6.203, 16.131], [2.395, 1.121, 5.76], [9.455, 9.986, 9.012], [3.516, 4.587, 9.745], [0.201, 0.15, 6.844], [9.241, 6.435, 7.092], [7.943, 5.784, 7.784], [0.195, 2.28, 10.24], [3.154, 8.936, 8.692], [10.265, 8.47, 10.798], [2.405, 3.775, 8.86], [5.884, 4.93, 5.191], [5.423, 4.043, 21.662], [5.425, 7.544, 21.655], [7.95, 0.55, 21.856], [7.935, 7.391, 18.845], [7.948, 7.548, 21.853], [4.166, 0.543, 23.239], [6.932, 0.479, 19.297], [9.416, 4.046, 23.251], [2.696, 7.54, 21.846], [1.376, 7.011, 17.505], [3.747, 8.992, 19.482], [0.176, 0.556, 21.658], [9.028, 3.599, 18.506], [1.335, 6.627, 14.77], [4.168, 4.041, 23.245], [5.415, 4.13, 19.535], [2.242, 8.21, 15.85], [5.456, 2.295, 23.619], [8.896, 0.8, 18.918], [0.172, 4.044, 21.668], [9.416, 7.547, 23.24], [1.635, 5.293, 16.361], [0.039, 4.296, 19.596], [3.017, 2.289, 23.674], [0.52, 1.365, 17.517], [1.107, 2.372, 19.93], [0.208, 9.298, 23.602], [7.509, 7.79, 12.934], [1.585, 9.294, 22.135], [0.174, 7.542, 21.657], [2.7, 0.547, 21.849], [3.018, 9.291, 23.66], [1.379, 5.769, 20.079], [0.332, 0.506, 19.438], [5.413, 6.236, 16.316], [5.933, 7.352, 17.932], [8.267, 5.802, 23.673], [9.42, 0.548, 23.242], [5.427, 0.554, 21.66], [1.581, 2.294, 22.148], [9.482, 6.147, 19.3], [5.456, 9.295, 23.607], [6.593, 2.377, 19.989], [6.832, 5.796, 22.144], [2.416, 2.344, 17.905], [7.948, 4.047, 21.865], [6.084, 0.249, 14.814], [3.018, 5.796, 23.67], [4.934, 7.402, 19.68], [6.835, 9.298, 22.143], [2.569, 3.446, 15.899], [6.865, 9.035, 19.974], [5.199, -0.096, 16.525], [5.889, 4.406, 15.375], [4.165, 7.541, 23.234], [1.58, 5.791, 22.147], [8.269, 9.297, 23.671], [0.588, 7.483, 19.36], [0.207, 5.798, 23.619], [6.832, 2.298, 22.15], [1.196, 9.272, 20.059], [1.194, 4.076, 17.937], [6.228, 7.147, 14.786], [3.082, 3.485, 12.131], [6.704, 5.983, 20.014], [8.802, 0.994, 15.501], [8.295, 7.619, 16.904], [2.56, 0.48, 18.799], [8.269, 2.296, 23.678], [5.456, 5.795, 23.611], [0.208, 2.293, 23.622], [2.697, 4.043, 21.862], [2.436, 8.701, 13.855], [1.612, 7.306, 12.756], [6.598, 8.079, 11.942], [0.674, 9.317, 16.163], [7.371, 7.044, 14.081], [9.11, 9.536, 16.609], [6.81, 2.544, 16.56], [3.955, 3.076, 18.785], [6.271, 3.789, 16.524], [3.605, 1.286, 16.299], [8.428, 6.256, 14.477], [3.706, 10.265, 19.026], [4.112, 5.694, 19.551], [9.316, 2.607, 16.766], [4.473, 2.392, 13.978], [4.056, 8.866, 16.362], [6.122, 4.62, 17.634], [6.043, 9.298, 11.754], [6.874, 2.03, 14.155], [9.517, 8.749, 18.819], [8.513, 3.574, 14.228], [4.903, 0.358, 18.587]]}, "run_times": ["melt and quench of 2 cells with the learned potential PET-MAD, 64 runs (166 atoms): 3,548 to 6,232 s each on 4 vCPUs (AMD EPYC, Intel Xeon).", "r²SCAN relaxation, 127 runs (166 atoms): 503 to 9,206 s each on 16 vCPUs (AMD EPYC, Intel Xeon).", "HSE06 single point, 4 runs (166 atoms): 653 to 1,732 s each on 16 vCPUs (AMD EPYC, Intel Xeon)."]}